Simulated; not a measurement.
{"formula": "BaCaAsF", "space_group": "P4/nmm", "property": "band gap under pressure", "method": {"name": "r²SCAN+rVV10, from cells of slightly less and more volume with the shape and atoms relaxed, at 0 K", "program": "dft", "known_error": "In our tests of r²SCAN on nine mostly stiff crystals without moments, the gap's dE/d ln V was on average 1.0 eV from the measured one and its dE/dP 7 meV per GPa, though a soft crystal's error per GPa can be many times that."}, "notes": ["The remaining notes are on the crystal's structure and ground state.", "The gap in r²SCAN+rVV10 is typically 20 to 30% too narrow, by our tests."], "caution": "Some of these results are doubtful; see the notes after them.", "values": {"gap_slope_with_pressure_meV_per_GPa": 6.0, "gap_slope_with_log_volume_eV": -0.23, "least_direct_gap_slope_with_log_volume_eV": -0.2, "hydrostatic_bulk_modulus_GPa": 38.1}, "structure": {"origin_choice": 2, "cell": {"a": 4.746, "c": 9.325}, "sites": [["Ba", "2c", 0.25, 0.25, 0.3706], ["Ca", "2a", 0.75, 0.25, 0], ["As", "2c", 0.25, 0.25, 0.8191], ["F", "2b", 0.75, 0.25, 0.5]], "relaxed_in": "r²SCAN+rVV10", "starting_structure": "a calculated one from the Alexandria database"}, "ground_state": {"method": "r²SCAN+rVV10", "program": "dft", "energy_above_hull_meV_per_atom": 70, "band_gap_eV": 1.77, "magnetic_order": "none"}, "notes_on_the_results": {"notes": ["With 2% less and more volume (steps of 0.02 in ln V), and the shape and atoms relaxed, the pressure changes by +0.79 and −0.73 GPa, which is a bulk modulus of 38.1 GPa. Each 1% of volume changes a by 0.19% and c by 0.62%.", "The r²SCAN+rVV10 gap changes by +5 meV when squeezed and by −4 meV when stretched, so dE/d ln V is −0.23 eV and dE/dP is 6.0 meV per GPa.", "The least direct gap changes by +4 meV when squeezed and by −4 meV when stretched, so its dE/d ln V is −0.20 eV and its dE/dP is 5.2 meV per GPa.", "A slope of under 1 eV in the volume is within the method's error, so even its sign is unsure."]}, "run_times": {"this_property": ["r²SCAN+rVV10 relaxation in a fixed cell, 7 runs (8 atoms, 192 k-points): from 4 s (1 step) to 10 s (4 steps) on 16 vCPUs, summing to 56 s.", "r²SCAN+rVV10 single point with band energies, 3 runs (8 atoms, 75 k-points, bands at 31 k-points): 9 to 10 s each on 4 vCPUs (AMD EPYC), summing to 28 s.", "Together these used 17 vCPU-minutes."]}}